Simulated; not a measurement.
{"fragment": "cyclo[C(CH2CH3)CH2CH2CH2CH2CH]", "formula": "C8H14", "face": "Mo(111)", "about": "Part of a network of reactions for the thermal atomic layer deposition of Mo on itself. The slab was cut from the crystal at rev-vdW-DF2's lattice (a = 3.149 Å), and is 9.7 Å thick, with its lowest 50% of atoms held. In rev-vdW-DF2 its surface energy is 8% above that of the lowest face that was tried, (110). In rev-vdW-DF2's tests of this slab with Cl, CO and an adatom, a finer k-mesh than the energies' moved an energy of adsorption by up to 0.03 eV (1.5%), a wider cell (where the site was the same) by 0.010 eV (0.6%), and more held layers by 0.06 eV (3.7%), where the percentages are of those energies' mean size.", "method": "Plane-wave PAW DFT. rev-vdW-DF2 made the structures and vibrations, from starts that learned potentials proposed, and r²SCAN+rVV10, optB88-vdW and RPBE are single points on those structures. optB88-vdW is close kin to rev-vdW-DF2, so their agreement shows little, and RPBE has no dispersion, so it binds large fragments too weakly. A star marks what is adsorbed. Each fragment is alone in its cell on a clean face, where a film that grows is crowded and rough. Energies are electronic, with no zero-point energy unless they say so. The slab is Mo84, with its lowest 42 atoms held, in a cell of 1.20 nm² by 27.5 Å, with a dipole correction. Its k-mesh is 2×2 shifted for structures and 3×3 shifted for energies, which are extrapolated from a Gaussian smearing of 0.2 eV. Each energy had a search for lower electronic states. rev-vdW-DF2's also tested for a magnet, and the other methods have spin only where it found one. Free molecules and solids were relaxed in rev-vdW-DF2 too, in cells and meshes of their own, and each method has one cutoff for them and the slab. Atoms count as bonded within 1.22 times the sum of their covalent radii plus 0.1 Å, and hollows of different stacking aren't told apart. Wavenumbers are with the slab held still, so by the reduced mass the stretch of a bond to one of its atoms is too low, by up to about half where that atom is much the lighter.", "search": "The learned potential PET-MAD relaxed 112 starts, which were made by docking it at random sites. It then tried 96 changes to the lowest. Another learned potential relaxed 144 more starts. DFT relaxed 5 of the proposed structures.", "known_errors": ["Against 9 binding energies of H, O and small molecules on Ru, Rh and Ir, derived from measurements, the mean absolute error was 0.33 eV (29% of the mean size) in rev-vdW-DF2, 0.49 (43%) in r²SCAN+rVV10, 0.33 (29%) in optB88-vdW and 0.29 (25%) in RPBE. In rev-vdW-DF2, all of them were too strong. RPBE's error is mostly that of NH₃ and two alkanes, which it binds too weakly or not at all. In rev-vdW-DF2, 7 differences between them of over 0.2 eV (0.61 on average) were 25% off, and 100% had the right sign. So rev-vdW-DF2 missed our pass mark (0.2 eV and 25%, with differences under 50% off and 85% right in sign). Trends between faces are barely tested. No measured case had a halogen, a precursor or a large ligand, or was on Mo or a compound.", "A random 75 early fragments were searched again, about three times as hard and from another seed. In rev-vdW-DF2 that found a state over 0.1 eV lower (3% of a mean formation energy) in 6 of them, by at most 0.8 eV. The larger ones among them had had about 50 to 65 starts on PET-MAD, where later ones have 112."], "adsorption_energy_eV": {"reaction": "cyclo[C(CH2CH3)CH2CH2CH2CH2CH](g) → cyclo[C(CH2CH3)CH2CH2CH2CH2CH]*", "rev-vdW-DF2": -1.47, "r²SCAN+rVV10": -1.79, "optB88-vdW": -1.41, "RPBE": 0.31, "range": "2.10 eV, 169% of their mean size (0.38 eV without RPBE)", "signs": "differ, but only by RPBE's"}, "formation_energy_eV": {"reaction": "8 CH4(g) → cyclo[C(CH2CH3)CH2CH2CH2CH2CH]* + 9 H2(g)", "rev-vdW-DF2": 4.87, "r²SCAN+rVV10": 5.39, "optB88-vdW": 4.91, "RPBE": 7.81, "range": "2.94 eV, 51% of their mean size (0.52 eV without RPBE)", "signs": "agree"}, "desorption": {"about": "Whole, by detailed balance with an ideal gas, assuming that every collision sticks with no barrier, on 15 sites a nm². It may react sooner. The adsorbate's atoms vibrate harmonically on a rigid slab, with imaginary modes and those under 50 cm⁻¹ raised to that, which understates the entropy of what is loosely bound.", "°C": [200, 300, 400], "rev-vdW-DF2_zero_point_change_on_adsorbing_eV": -0.11, "free_energy_of_adsorption_at_10_Pa_eV": {"rev-vdW-DF2": [-0.13, 0.17, 0.46], "r²SCAN+rVV10": [-0.45, -0.15, 0.14], "optB88-vdW": [-0.07, 0.23, 0.52]}, "log10_rate_constant_per_s": {"rev-vdW-DF2": [2.5, 5.3, 7.3], "r²SCAN+rVV10": [-0.9, 2.5, 4.9], "optB88-vdW": [3.1, 5.8, 7.7], "range": [4.0, 3.3, 2.8]}, "unbound_at_this_structure_or_too_weakly_bound_for_a_rate_in": ["RPBE"]}, "in_rev-vdW-DF2": {"bonded": "C to 2 Mo (×2); C to 1 Mo (×2); H to 1 Mo (×2)", "bonds_to_the_slab_Å": {"C8–Mo(s)": [2.39, 2.46], "C9–Mo(s)": [2.3, 2.46], "C11–Mo(s)": [2.52], "H13–Mo(s)": [2.03], "C20–Mo(s)": [2.42], "H22–Mo(s)": [1.98]}, "own_bonds_Å": {"C1–C5": 1.53, "C5–C8": 1.53, "C8–C9": 1.52, "C9–C11": 1.53, "C11–H13": 1.17, "C11–C14": 1.53, "C14–C17": 1.52, "C8–C20": 1.53, "C17–C20": 1.53, "C20–H22": 1.17}, "bader_charge_e": -0.77, "bader_charges_e": {"C1": 0.02, "C5": 0.06, "C8": -0.27, "C9": -0.33, "C11": -0.03, "C14": 0.05, "C17": 0.06, "C20": -0.07}, "work_function_eV": {"clean": 4.27, "with_it": 3.42}, "d_band_centre_of_the_bonded_atoms_when_clean_eV": -0.13, "largest_move_of_a_slab_atom_Å": 0.18, "wavenumbers_cm-1": "68 82 87 131 148 161 189 208 231 258 310 355 404 430 452 552 626 682 750 758 812 845 858 899 919 951 979 1014 1024 1048 1081 1093 1108 1148 1173 1244 1247 1254 1273 1285 1296 1311 1317 1328 1349 1355 1392 1429 1443 1444 1511 1560 2127 2243 2673 2767 2926 2927 2933 2936 2945 2947 2970 2970 3002 3005", "poses_and_their_eV_above_it_on_the_structures_mesh": [["C to 2 Mo (×2); C to 1 Mo (×2); H to 1 Mo (×2)", 0.0], ["C to 1 Mo; H to 1 Mo; C to 2 Mo (×2)", 0.0], ["C to 1 Mo (×3); H to 1 Mo (×4); C to 2 Mo (×2)", 0.07], ["C to 2 Mo (×2); C to 1 Mo (×2); H to 1 Mo (×2)", 0.07]], "structure_Å": "C1 0.00 0.00 3.93; H2 0.53 -0.90 4.28; H3 -1.06 -0.11 4.20; H4 0.41 0.86 4.48; C5 0.18 0.17 2.42; H6 -0.14 -0.81 1.96; H7 1.25 0.27 2.16; C8 -0.63 1.31 1.78; C9 -2.11 1.00 1.72; H10 -2.29 -0.03 2.09; C11 -3.11 1.95 2.40; H12 -3.56 1.44 3.27; H13 -4.06 2.21 1.77; C14 -2.59 3.32 2.80; H15 -2.51 3.96 1.89; H16 -3.32 3.81 3.47; C17 -1.21 3.23 3.43; H18 -0.86 4.23 3.75; H19 -1.24 2.58 4.32; C20 -0.23 2.65 2.40; H21 0.78 2.58 2.82; H22 -0.20 3.56 1.66; Mo(s) -1.21 0.75 -0.55; Mo(s) 0.52 2.58 0.10; Mo(s) -3.73 1.13 0.09"}, "run_times": ["a search for a fragment's poses with the learned potential PET-MAD (106 atoms): 716 s on 16 vCPUs (Intel Xeon).", "relaxations with a learned potential, and not DFT (106 atoms): 27 s on one shared H100.", "rev-vdW-DF2 relaxation of a slab, 6 runs (84 to 106 atoms): 71 to 416 s each on 16 vCPUs (AMD EPYC, Intel Xeon).", "rev-vdW-DF2 single point on a slab, with a search for lower electronic states, 4 runs (84 to 106 atoms): 73 to 1,116 s each on 16 vCPUs (AMD EPYC, Intel Xeon).", "r²SCAN+rVV10 single point on a slab, with a search for lower electronic states, 2 runs (84 to 106 atoms): 220 to 486 s each on 16 vCPUs (AMD EPYC, Intel Xeon).", "optB88-vdW single point on a slab, with a search for lower electronic states, 2 runs (84 to 106 atoms): 70 to 99 s each on 16 vCPUs (AMD EPYC).", "RPBE single point on a slab, with a search for lower electronic states, 2 runs (84 to 106 atoms): 80 to 252 s each on 16 vCPUs (AMD EPYC, Intel Xeon).", "rev-vdW-DF2 force constants of an adsorbate by finite differences in the DFT code, 4 runs (106 atoms): 643 to 2,538 s each on 16 vCPUs (AMD EPYC, Intel Xeon)."]}